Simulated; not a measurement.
{"formula": "SrNiTiS3", "space_group": "P2_1/m", "property": "band gap and magnetic moments under pressure", "method": {"name": "r²SCAN, from cells of slightly less and more volume with the shape and atoms relaxed, at 0 K", "program": "dft", "known_error": "In our tests of r²SCAN on nine mostly stiff crystals without moments, the gap's dE/d ln V was on average 1.0 eV from the measured one and its dE/dP 7 meV per GPa, though a soft crystal's error per GPa can be many times that, and those tests say nothing of a magnet's slopes."}, "notes": ["The remaining notes are on the crystal's structure and ground state.", "r²SCAN's large moments can open a gap in a chalcogenide or pnictide of Fe, Co or Ni that is really a metal, as FeSe is, though a real gap may also be over twice as wide.", "r²SCAN can choose the wrong magnetic order, or give one to a crystal that really has none."], "caution": "The crystal's structure or ground state is in some doubt; see the notes after the results.", "values": {"gap_slope_with_pressure_meV_per_GPa": null, "gap_slope_with_log_volume_eV": null, "least_direct_gap_slope_with_log_volume_eV": null, "log_moment_slope_with_log_volume": 5.74, "hydrostatic_bulk_modulus_GPa": 71.9}, "structure": {"cell": {"a": 7.673, "b": 3.665, "c": 8.507, "beta": 108.41}, "sites": [["Sr", "2e", 0.2194, 0.25, 0.2523], ["Ni", "2e", 0.0941, 0.25, 0.6012], ["Ti", "2e", 0.6943, 0.25, 0.1725], ["S", "2e", 0.1047, 0.25, 0.8645], ["S", "2e", 0.5429, 0.25, 0.8551], ["S", "2e", 0.7714, 0.25, 0.4632]], "relaxed_in": "r²SCAN", "starting_structure": "a calculated one from the Alexandria database"}, "ground_state": {"method": "r²SCAN", "program": "dft", "energy_above_hull_meV_per_atom": 22, "band_gap_eV": 0.05, "magnetic_order": "antiferromagnetic"}, "notes_on_the_results": {"notes": ["With 1% less and more volume (steps of 0.01 in ln V), and the shape and atoms relaxed, in the same magnetic order, the pressure changes by +0.73 and −0.70 GPa, which is a bulk modulus of 71.9 GPa. Each 1% of volume changes a by 0.50%, b by 0.25% and c by 0.26%, and the angles too.", "The r²SCAN gap falls under 0.05 eV, which counts as none, when squeezed, so no slope is given. From the squeezed cell to the stretched one, the conduction bands begin 0.039, 0.060 and 0.075 eV above the top of the valence bands.", "The integral of the spin density's size, which is 0.16 μB per atom, changes by −5.85% when squeezed and by +5.63% when stretched, so d ln m/d ln V is 5.74.", "The remaining notes are on the crystal's structure and ground state.", "DFT often gives a metal weak moments that the real one lacks, so this one's may not be real."]}, "run_times": {"this_property": ["r²SCAN relaxation in a fixed cell, 9 runs (24 atoms, 210 k-points, spin-polarised): from 35 s (1 step) to 2.4 min (6 steps) on 16 vCPUs (AMD EPYC), summing to 11 min.", "r²SCAN single point with band energies, 3 runs (24 atoms, 210 k-points, bands at 179 k-points, spin-polarised): 58 to 84 s each on 16 vCPUs (AMD EPYC), summing to 3.5 min.", "Together these used 3.8 vCPU-hours."]}}